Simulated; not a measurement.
{"formula": "CaZn2(PO4)2", "space_group": "P-1", "property": "electric field gradients and quadrupole couplings", "method": {"name": "r²SCAN", "program": "dft", "known_error": "In our tests on 74 crystals, 83 quadrupole couplings of various elements lay typically 10% from the measured ones, and within 25% four times in five, though small ones can be far off."}, "notes": ["The gradients are for atoms at rest. Vzz is the tensor's principal value of largest size. A coupling is the size of eQVzz/h, for the isotope's tabulated quadrupole moment Q (Stone, IAEA, INDC(NDS)-0833, 2021). A site's number counts its element's sites in the structure's order.", "The remaining notes are on the crystal's structure and ground state.", "The gap in r²SCAN is typically 20 to 30% too narrow, by our tests."], "caution": "Some of these results are doubtful; see the notes after them.", "values": {"sites": {"Ca": {"Vzz_1e21_V_per_m2": -1.92, "asymmetry": 0.99, "isotope": "43Ca", "quadrupole_coupling_size_MHz": 1.89, "highest_NQR_line_MHz": 0.362}, "Zn1": {"Vzz_1e21_V_per_m2": -3.18, "asymmetry": 0.88, "Vzz_axis": "at 23° to its shortest bond (to O)", "isotope": "67Zn", "quadrupole_coupling_size_MHz": 9.37, "highest_NQR_line_MHz": 2.53}, "Zn2": {"Vzz_1e21_V_per_m2": 6.31, "asymmetry": 0.09, "Vzz_axis": "at 75° to its shortest bond (to O)", "isotope": "67Zn", "quadrupole_coupling_size_MHz": 18.6, "highest_NQR_line_MHz": 5.58}, "P1": {"Vzz_1e21_V_per_m2": 1.72, "asymmetry": 0.68}, "P2": {"Vzz_1e21_V_per_m2": -2.65, "asymmetry": 0.74}, "O1": {"Vzz_1e21_V_per_m2": 8.43, "asymmetry": 0.68, "isotope": "17O", "quadrupole_coupling_size_MHz": 5.22, "highest_NQR_line_MHz": 1.46}, "O2": {"Vzz_1e21_V_per_m2": 9.27, "asymmetry": 0.47, "isotope": "17O", "quadrupole_coupling_size_MHz": 5.74, "highest_NQR_line_MHz": 1.65}, "O3": {"Vzz_1e21_V_per_m2": 8.02, "asymmetry": 0.18, "isotope": "17O", "quadrupole_coupling_size_MHz": 4.97, "highest_NQR_line_MHz": 1.48}, "O4": {"Vzz_1e21_V_per_m2": 8.2, "asymmetry": 0.86, "isotope": "17O", "quadrupole_coupling_size_MHz": 5.08, "highest_NQR_line_MHz": 1.37}, "O5": {"Vzz_1e21_V_per_m2": 8.1, "asymmetry": 0.17, "isotope": "17O", "quadrupole_coupling_size_MHz": 5.01, "highest_NQR_line_MHz": 1.5}, "O6": {"Vzz_1e21_V_per_m2": 9.13, "asymmetry": 0.56, "isotope": "17O", "quadrupole_coupling_size_MHz": 5.65, "highest_NQR_line_MHz": 1.61}, "O7": {"Vzz_1e21_V_per_m2": 8.47, "asymmetry": 0.91, "isotope": "17O", "quadrupole_coupling_size_MHz": 5.24, "highest_NQR_line_MHz": 1.41}, "O8": {"Vzz_1e21_V_per_m2": 9.1, "asymmetry": 0.66, "isotope": "17O", "quadrupole_coupling_size_MHz": 5.64, "highest_NQR_line_MHz": 1.58}}}, "structure": {"cell": {"a": 4.963, "b": 8.411, "c": 8.953, "alpha": 113.72, "beta": 102.32, "gamma": 94.3}, "sites": [["Ca", "2i", 0.2235, 0.232, 0.0553], ["Zn", "2i", 0.1629, 0.4212, 0.7155], ["Zn", "2i", 0.3792, 0.1098, 0.4134], ["P", "2i", 0.1102, 0.7802, 0.6932], ["P", "2i", 0.3146, 0.7071, 0.1785], ["O", "2i", -0.007, 0.6697, 0.1471], ["O", "2i", 0.0094, 0.3858, 0.2931], ["O", "2i", 0.0406, 0.9395, 0.83], ["O", "2i", 0.0585, 0.2258, 0.4792], ["O", "2i", 0.3796, 0.7539, 0.0425], ["O", "2i", 0.4244, 0.7877, 0.7026], ["O", "2i", 0.4354, 0.8674, 0.3556], ["O", "2i", 0.4367, 0.5496, 0.1949]], "relaxed_in": "r²SCAN", "starting_structure": "a calculated one from the Materials Project"}, "ground_state": {"method": "r²SCAN", "program": "dft", "energy_above_hull_meV_per_atom": 0, "magnetic_order": "none"}, "notes_on_the_results": {"notes": ["Where the asymmetry is near 1, Vzz's sign and axis say little."]}, "run_times": {"this_property": ["r²SCAN single point with electric field gradients (26 atoms, 128 k-points): 22 s on 16 vCPUs (AMD EPYC)."]}}